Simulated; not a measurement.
{"formula": "AuAlS2", "space_group": "C2/c", "property": "relaxed structure and formation energy", "method": {"name": "r²SCAN+rVV10", "program": "our DFT code", "known_error": "On layered crystals in our tests, it missed measured formation enthalpies by 0.08 eV per atom and volumes by 1.9% on average. Its competing phases and elements may have used any of our builds. Put on one zero, their energies agreed within 0.13 meV per atom in nine of ten, but about one magnetic run in fifty ended in another state."}, "notes": ["A learned potential took the relaxation's first steps, and DFT finished it. No distortion of lower symmetry was looked for, except any that an order of spins or orbitals brings, so the crystal may be unstable against one.", "The values with spin–orbit coupling rest on a further run, with no atom moved. All the others leave it out. In our tests on six compounds, our DFT code and VASP differed by 0.01 eV per atom on average in the coupling's effect on the formation energy.", "The hull is built from a list of measured and predicted phases of these elements, in the same method. Most of those were relaxed by a learned potential and then loosely by DFT, which in a few left the potential's cell as it was.", "In our tests the cohesive energies of 22 transition metals missed by 0.4 eV per atom on average, and a compound carries its elements' errors in proportion.", "The formation energy is relative to fcc Au, fcc Al and orthorhombic S₈.", "The gap in r²SCAN+rVV10 is typically 20 to 30% too narrow, by our tests.", "With spin–orbit coupling a gap in r²SCAN+rVV10 is usually too narrow, so it needn't be nearer the real one than the gap without."], "values": {"formation_energy_eV_per_atom": -0.69, "energy_above_hull_meV_per_atom": 159, "cohesive_energy_eV_per_atom": 4.12, "band_gap_eV": 2.94, "gap_is_direct": false, "least_direct_gap_eV": 3.06, "density_g_per_cm3": 4.75, "volume_Å3_per_atom": 25.17, "magnetic_order": "none", "formation_energy_with_spin_orbit_eV_per_atom": -0.675, "band_gap_with_spin_orbit_eV": 2.82, "least_direct_gap_with_spin_orbit_eV": 2.96, "dimensions_of_bonding": 2, "is_polar": false, "nearest_neighbours_Å": {"Al–S": 2.25, "Au–S": 2.31}, "neighbours": {"Au": "2 S at 2.31 Å (159° apart)", "Al": "4 S (2 at 2.25 and 2 at 2.28 Å) [AlS₄ tetrahedron, angles 98 to 120°]", "S": "2 Al at 2.25 and 2.28 Å and 1 Au at 2.31 Å"}, "shortest_distances_of_other_pairs_Å": {"Al–Al": 2.96, "Au–Au": 3.41, "Au–Al": 3.55}, "lowest_mixture_of_other_formulas": [{"formula": "Al2S3", "space_group": "I4_1/amd", "share_of_atoms": 0.625, "formation_energy_eV_per_atom": -1.26, "structure_is_from": "the Materials Project"}, {"formula": "AuS", "space_group": "C2/m", "share_of_atoms": 0.25, "formation_energy_eV_per_atom": -0.089, "structure_is_from": "our own calculations"}, {"formula": "Au", "share_of_atoms": 0.125}], "energy_above_that_mixture_meV_per_atom": 120}, "structure": {"cell": {"a": 7.744, "b": 10.237, "c": 5.894, "beta": 120.46}, "sites": [["Au", "4e", 0, 0.0834, 0.25], ["Al", "4e", 0, 0.4859, 0.25], ["S", "8f", 0.1714, 0.3758, 0.6325]], "relaxed_in": "r²SCAN+rVV10", "before_relaxation": {"source": "a calculated one from the Alexandria database", "space_group": "P-1", "cell": {"a": 6.027, "b": 7.185, "c": 7.203, "alpha": 117.13, "beta": 102, "gamma": 103.19}, "sites": [["Au", "2i", 0.2479, 0.4195, 0.08], ["Al", "2i", 0.2502, 0.0017, 0.4984], ["S", "2i", 0.0845, 0.0568, 0.7682], ["S", "2i", 0.4097, 0.7293, 0.4427]]}}, "notes_on_the_results": {"notes": ["The crystal's relaxation began in space group P-1 with 8 atoms in the primitive cell, and ended within 0.03 Å of the higher symmetry of space group C2/c.", "Through its 4 S, Al shares edges with 2 Al. That count leaves out Au.", "The strongest bonds, judged by their lengths, form layers, and the shortest contact between those is S–S at 3.53 Å.", "The crystal lies 159 meV per atom above another structure of this formula, one from OQMD in space group R-3m. That structure has a formation energy of −0.848 eV per atom and 19.1 Å³ per atom, and is listed with 4 atoms in its primitive cell. On its own mesh of k-points, that structure's gap is 2.1 eV in r²SCAN+rVV10.", "No moments survive from a start with parallel spins.", "The band gap is indirect, from a point near k = (0.52, 0.02, 0.1) to a point near k = (0.34, 0.98, −0.24). At their nearest, the two edges' k-points lie 0.26 Å⁻¹ apart. The least direct gap lies at a point near k = (0.62, 0, 0.02). Here k is in the reciprocal axes of the conventional cell."]}, "run_times": {"relaxation_and_ground_state": ["The learned potential PET-MAD, first guess at the structure, which DFT may not use (8 atoms): 13 s on 4 vCPUs (AMD EPYC).", "Our DFT code, r²SCAN+rVV10 single point, 2 runs (8 atoms): 7 s (36 k-points) and 9 s (48 k-points, spin-polarised) on 4 vCPUs.", "Our DFT code, r²SCAN+rVV10 relaxation, 3 runs (8 atoms): from 6 s (48 k-points, 2 steps) to 14 s (210 k-points, 2 steps) on 16 vCPUs (Intel Xeon), summing to 31 s.", "Our DFT code, r²SCAN+rVV10 single point with band energies, 2 runs (8 atoms, 48 k-points): 7 s (bands at 197 k-points) and 8 s (bands at 68 k-points) on 16 vCPUs (Intel Xeon).", "Our DFT code, r²SCAN+rVV10 single point with band energies, 2 runs (8 atoms, 48 k-points): 8 s (bands at 15 k-points) and 10 s (bands at 60 k-points) on 4 vCPUs (AMD EPYC).", "Our DFT code, r²SCAN+rVV10+SOC single point with band energies, 2 runs (8 atoms, 36 k-points): 9 s (with a search for the band edges over many further k-points) and 11 s (bands at 16 k-points) on 16 vCPUs.", "Together these used 21 vCPU-minutes."]}}